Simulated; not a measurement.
{"material": "amorphous Co₆₀Al₁₉B₁₄Si₇", "nominal_atomic_percent": {"Al": 19.0, "B": 14.0, "Co": 60.0, "Si": 7.0}, "how_its_cells_were_made": "The learned potential PET-OMat-S 1.0 cooled 4 melts of about 100 atoms (starting temperature 2500 to 2800 K) at 69 to 77 K/ps, with its pressure corrected to DFT's, to 45% of their starting temperature, and then to 300 K in a few ps. VASP, in r²SCAN at one k-point, with collinear spin from a ferromagnetic start, then relaxed each glass's atoms and volume at 0 K. So fast a quench leaves more disorder than a real glass has, and the composition may really crystallise or unmix.", "cell": "Number 1 of 4. One cell's values scatter about the glass's.", "atoms_in_the_cell": {"Al": 19, "B": 14, "Co": 59, "Si": 7}, "structure": {"method": "A learned potential's quench, relaxed in r²SCAN by VASP.", "cubic_cell_side_angstrom": 10.2, "positions_angstrom": {"Al": [[3.49, 0.88, 4.26], [1.7, 7.18, 8.14], [6.21, 10.1, 0.27], [4.97, 2.94, 3.64], [2.16, 0.92, 8.24], [0.15, 7.46, 0.17], [9.35, 1.42, 1.58], [4.77, 8.35, 6.67], [1.2, 1.05, 5.69], [8.28, 5.84, 9.33], [6.2, 0.18, 4.73], [9.66, 4.86, 7.19], [3.97, 6.18, 1.62], [0.28, 6.28, 3.81], [7.14, 3.43, 6.7], [5.12, 2.35, 0.93], [2.95, 5.01, 3.98], [2.63, 1.43, 1.49], [8.96, 8.88, 2.32]], "B": [[5.81, 6.32, 6.59], [4.34, 1.4, 7.81], [1.05, 7.88, 2.27], [7.34, 9.06, 8.79], [10.08, 4.67, 2.23], [3.07, 4.91, 6.19], [0.32, 0.63, 9.93], [8.86, 4.1, 5.09], [4.79, 6.41, 9.62], [3.93, 9.49, 0.75], [4.14, 8.46, 2.26], [6.85, 3.86, 9.95], [2.42, 9.91, 10.16], [5.21, 4.35, 1.67]], "Co": [[8.75, 0.65, 4.06], [4.77, 0.31, 2.25], [0.8, 0.97, 3.24], [4.61, 4.4, 9.88], [0.89, 4.12, 5.35], [1.76, 6.49, 5.82], [5.07, 4.44, 5.79], [4.01, 0.91, 9.72], [5.76, 10.14, 7.93], [3.52, 0.15, 6.49], [4.49, 8.84, 4.17], [0.97, 9.2, 9.11], [2.52, 8.03, 0.82], [7.33, 2.69, 4.45], [7.59, 7.92, 0.4], [6.97, 1.22, 2.53], [2.45, 3.29, 9.72], [2.51, 9.53, 2.81], [0.51, 8.87, 4.1], [1.4, 5.84, 1.66], [2.7, 5.76, 9.8], [9.08, 8.16, 8.21], [6.42, 5.68, 0.71], [5.22, 1.97, 6.09], [3.31, 3.86, 1.92], [8.38, 3.3, 8.66], [0.77, 9.7, 1.29], [6.18, 7.48, 8.55], [6.91, 3.53, 2.16], [5.44, 5.34, 3.36], [3.76, 8.64, 8.9], [4.07, 6.6, 5.28], [5.89, 2.42, 8.67], [3.02, 2.87, 5.61], [0.94, 3.19, 1.45], [8.31, 4.92, 3.34], [6.24, 5.01, 8.24], [5.19, 7.95, 0.67], [4.07, 6.07, 7.72], [7.19, 5.29, 5.23], [7.42, 2.0, 0.4], [6.19, 7.42, 4.75], [2.65, 7.27, 3.37], [9.01, 6.23, 1.55], [8.83, 9.77, 10.09], [7.56, 1.02, 6.43], [1.91, 4.83, 7.77], [7.22, 8.76, 6.59], [0.94, 2.86, 7.5], [8.41, 7.8, 4.45], [9.37, 2.41, 6.0], [8.79, 3.91, 0.87], [6.53, 8.99, 2.72], [9.87, 0.83, 7.95], [1.04, 9.05, 6.76], [3.91, 3.47, 7.79], [0.37, 4.96, 9.71], [7.9, 6.54, 6.92], [9.64, 3.01, 3.5]], "Si": [[9.24, 9.72, 5.99], [7.73, 0.99, 8.66], [1.83, 2.91, 3.56], [2.57, 8.63, 5.23], [0.1, 2.65, 9.6], [9.88, 7.3, 6.12], [7.06, 6.84, 2.58]]}}, "density": {"method": "The volume that VASP's r²SCAN gave after the learned potential's quench.", "known_error": "Against 31 measured amorphous metals it was 3% high on average, and its root-mean-square error in a change was 9%.", "g_per_cm3": 6.79}}